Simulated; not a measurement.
{"subject": "A step of wet etching: the Si–Si bond of SiH₂(OH)–SiH₂BH₃⁻, attacked in water by water, with 3 further water molecules", "context": "The cluster is a free molecule that stands for one site of boron-doped silicon, with no lattice to hold it. The etchant is met in rinses and every aqueous bath. Clusters and etchants are crossed systematically, so this needn't be a workable etch, and one step's rate isn't a film's etch rate.", "cluster_smiles": "[BH3-][SiH2:2][SiH2:1]O", "etchant_smiles": "[OH2:3]", "numbered_atoms": "1 is the centre, 2 leaves it, and 3 or an atom like it attacks. Protons on N, O, S and halogens are free to move, so the names are of the starting forms.", "total_charge": -1, "method": {"search": "A learned potential (OrbMol-v2), with a correction for the solvent that we fitted to DFT, searched at random for the complexes, intermediates and saddles, with protons passing directly or by way of the other molecules. It kept only paths on which the named etchant breaks the named bond, though a water may bind the centre too, and which leave the cluster's other bonds whole. So an attack by another of the molecules, on another bond or on a capping group may be faster. Most of that search ran on a quicker network that we taught to copy the potential, which then refined the lowest. All structures are closed shells, so no path by way of radicals, or of the solid's own electrons and holes, was searched.", "structures_and_vibrations": "B3LYP-D4 in PySCF, in a C-PCM continuum of water with SMD's radii (but at least 2 Å for metals), then converged the lowest candidates, followed each saddle downhill to both its ends by relaxations in short steps, and gave the vibrations, by differences of its forces. Its basis is def2-SVP on H to F, and def2-TZVP on heavier atoms without the main groups' f functions, with diffuse functions on N, chalcogens and halogens. Every structure, vibration and energy here is from DFT or beyond. ", "energies": "Final energies are single points by PySCF, in the def2-TZVPD basis with density fitting, in SMD's continuum of water at 25 °C, with SMD18's radii for Br and I and at least 2 Å for each metal. Elements past Kr have def2's scalar-relativistic core potentials, and there is no other relativity, no spin–orbit coupling and no counterpoise correction. The second continuum is C-PCM, with 1.2 times the van der Waals radii (1.32 Å for H, and at least 2.4 Å for metals) and no surface tensions. The values in a vacuum are on the same structures. There most ions with two or more negative charges don't bind their last electrons, which only the basis holds in. CCSD(T) is a composite estimate of its basis limit in a vacuum, with ωB97M-V's solvation energy added: Hartree–Fock in quadruple zeta, MP2's correlation extrapolated from triple and quadruple zeta (both by PySCF), and Psi4's DLPNO-CCSD(T) less its local MP2 in triple zeta, with its normal cut-offs, but for a tight one on pairs and looser ones on triples. The bases are jun-cc-pV(n+d)Z for H, B to F and Al to Cl, cc-pwCVnZ for the d block, and aug-cc-pwCVnZ less its highest diffuse shell for the heavier p block, with core potentials from Cu on. The d block's outer cores and the heavier p block's d shells are correlated, and other cores are frozen. On 14 small reactions of ours, the local approximation was 0.014 eV (0.6% of their mean size) from canonical CCSD(T) on average, and at most 0.04 eV (3%), and bound every complex a little too weakly.", "charges_and_bond_orders": "Charges, Wiberg's bond orders (both in intrinsic atomic orbitals) and frontier levels are ωB97M-V's in SMD. Atoms are numbered by their lines in that point's own structure, and angles are in degrees.", "free_energies": "A free energy adds to each method's energy the zero-point and thermal terms of a rigid rotor and harmonic oscillator, with Grimme's free-rotor entropy for soft modes, at 1 mol/L. Each state is the lowest arrangement that was found for it, with no symmetry number or entropy of conformers, so values are for one bond. Changes of conformer and of hydrogen bonds, the moves of protons away from an intermediate's centre or within the reactants' and products' complexes, and a metal's uptake of water are all taken to be fast.", "barriers_and_rates": "The barrier is the largest rise in free energy along the path, from the separate reactants, their complex, or any intermediate that is reached before that rise's top. B3LYP-D4, with estimated thermal terms, judges which minima off the path are so reached. But where such a minimum seemed deep enough to raise the barrier, and its way in lay within about 30 kJ/mol of that top, ωB97M-V at 25 °C settles it for all methods. Every method's barrier is along the path that is lowest by ωB97M-V, which needn't be its own lowest. Rates are Eyring's, with no tunnelling or recrossing. The continuum is that of pure water at 25 °C at every temperature, which is a rough stand-in for a hot or concentrated bath, and its own entropy is counted in the energy. Bringing molecules together costs a gas's entropy here, so a barrier from the separate reactants probably grows too fast with temperature, by roughly 15 kJ/mol in 100 K, and these rates give no reliable activation energy."}, "known_errors": "These calculations missed their check against measurements, in every method. On 31 measured rates of molecules in water, ωB97M-V's barriers are 13 kJ/mol (17%) off on average, which is over a hundredfold in rate. It orders 49 of 53 clearly different pairs of molecules' rates rightly, but its differences are about as far off as the measured ones are large. Against 19 etch rates of Si, Ge and their compounds, each taken as one site's barrier, it's 27 kJ/mol (30%) off, and orders only 16 of 21 clear pairs rightly, so it doesn't predict selectivities. Its 22 activation energies are 30 kJ/mol (51%) too low on average. No molecule tested an oxidation, fluoride's attack on Si, or any bond of Si or Ge but Si–O, and nothing tested HfO₂, ZrO₂, a low-k film or any III–V compound but AlN. For Si–Si and Si–H bonds, ωB97M-V's barriers are 4 kJ/mol (5%) off on average against five etch rates of silicon, in baths with no oxidant. In our own tests, three new searches in place of the one, with an earlier and less thorough way of following them up, moved 102 barriers by 4 kJ/mol (6%) on average, 13 of them by over 10, and by at most 26. Converging and vibrating the structures again in a triple-zeta basis on every atom moved 21 smaller cases' barriers by 1.2 kJ/mol (1.4%) on average, and by at most 4. The forces leave out the grid's response. Adding it, on a finer grid, moved 34 structures' free energies by 0.3 kJ/mol on average (0.4% of a typical barrier), and by at most 3.", "separate_reactants": {"about": "The zero of every level is the cluster alone at 1 mol/L, and the etchant together with its waters at 13.8 mol/L, which is pure water's 55.3 shared among such clusters, each in the continuum.", "cluster": {"centre": "Si3", "centre's_charge": 0.82, "centre's_neighbours": [{"atoms": "Si3–Si2", "group": "SiH₂(B), which leaves", "length_ang": 2.347, "bond_order": 0.97, "charge": 0.3}, {"atoms": "Si3–O4", "group": "OH", "length_ang": 1.688, "bond_order": 0.72, "charge": -0.92, "hydrogen_bonds_accepted": 0, "angle_from_the_leaving_atom": 109}, {"atoms": "Si3–H10", "group": "H", "length_ang": 1.498, "bond_order": 0.9, "charge": -0.2, "angle_from_the_leaving_atom": 112}, {"atoms": "Si3–H11", "group": "H", "length_ang": 1.491, "bond_order": 0.92, "charge": -0.17, "angle_from_the_leaving_atom": 118}], "highest_filled_eV": -8.47, "lowest_empty_eV": 0.913, "imaginary_modes_counted_as_real_per_cm": ["18i"]}, "etchant_with_its_waters": {"molecules": "4 H₂O", "highest_filled_eV": -11.552}}, "mechanism": "direct: no adduct of the new group was found to lie on the path", "lowest_path_found": [{"point": "the reactants' complex", "molecules": "BSi₂H₈O⁻ + 4 H₂O", "free_energy_at_25_C_kJ_per_mol": {"ωB97M-V": 17.5, "PBE0-D3(BJ)": 11.8, "r²SCAN-D4": 11.7, "LC-ωPBE-D3(BJ)": 18.4, "CCSD(T)": 18.6, "ωB97M-V in C-PCM": 15.7}, "energy_without_thermal_terms_by_ωB97M-V_kJ_per_mol": -34.8, "centre": "Si3", "centre's_charge": 0.81, "centre's_neighbours": [{"atoms": "Si3–Si2", "group": "SiH₂(B), which leaves", "length_ang": 2.354, "bond_order": 0.96, "charge": 0.29}, {"atoms": "Si3–O4", "group": "OH", "length_ang": 1.684, "bond_order": 0.72, "charge": -0.91, "hydrogen_bonds_accepted": 1, "angle_from_the_leaving_atom": 112}, {"atoms": "Si3–H14", "group": "H", "length_ang": 1.491, "bond_order": 0.93, "charge": -0.17, "angle_from_the_leaving_atom": 115}, {"atoms": "Si3–H15", "group": "H", "length_ang": 1.497, "bond_order": 0.91, "charge": -0.19, "angle_from_the_leaving_atom": 111}]}, {"point": "saddle 1", "what": "Between the two ends of its descents, Si3–O6 forms, Si3–Si2 breaks, H17 moves from O6 to O5, H18 moves from O5 to O7, H21 moves from O4 to Si2 and H23 moves from O7 to O4.", "unstable_mode_per_cm": "230i", "that_mode_mostly_changes": ["Si2–Si3", "Si2–H21"], "free_energy_at_25_C_kJ_per_mol": {"ωB97M-V": 176.7, "PBE0-D3(BJ)": 166.1, "r²SCAN-D4": 162.3, "LC-ωPBE-D3(BJ)": 188.8, "CCSD(T)": 185.0, "ωB97M-V in C-PCM": 183.7}, "energy_without_thermal_terms_by_ωB97M-V_kJ_per_mol": 117.5, "centre": "Si3", "centre's_charge": 1.22, "centre's_neighbours": [{"atoms": "Si3–Si2", "group": "SiH₂(B), which leaves", "length_ang": 3.066, "bond_order": 0.31, "charge": -0.22}, {"atoms": "Si3–O4", "group": "OH", "length_ang": 1.685, "bond_order": 0.7, "charge": -0.9, "hydrogen_bonds_accepted": 1, "angle_from_the_leaving_atom": 81}, {"atoms": "Si3–O6", "group": "OH", "length_ang": 1.688, "bond_order": 0.69, "charge": -0.86, "hydrogen_bonds_accepted": 1, "angle_from_the_leaving_atom": 80}, {"atoms": "Si3–H14", "group": "H", "length_ang": 1.479, "bond_order": 0.87, "charge": -0.19, "angle_from_the_leaving_atom": 80}, {"atoms": "Si3–H15", "group": "H", "length_ang": 1.496, "bond_order": 0.82, "charge": -0.23, "angle_from_the_leaving_atom": 176}], "other_changing_bonds": [{"atoms": "Si2–H21", "length_ang": 2.504, "bond_order": 0.09}, {"atoms": "O5–H18", "length_ang": 1.03, "bond_order": 0.65}, {"atoms": "O7–H18", "length_ang": 1.544, "bond_order": 0.19}]}, {"point": "the products' complex", "molecules": "SiH₄O₂ + BSiH₆⁻ + 3 H₂O", "free_energy_at_25_C_kJ_per_mol": {"ωB97M-V": -92.8, "PBE0-D3(BJ)": -77.1, "r²SCAN-D4": -90.1, "LC-ωPBE-D3(BJ)": -80.2, "CCSD(T)": -86.2, "ωB97M-V in C-PCM": -91.9}, "energy_without_thermal_terms_by_ωB97M-V_kJ_per_mol": -137.9, "centre": "Si3", "centre's_charge": 1.38, "centre's_neighbours": [{"atoms": "Si3–Si2", "group": "SiH₃(B), which leaves", "length_ang": 4.8, "bond_order": 0, "charge": 0.49}, {"atoms": "Si3–O4", "group": "OH", "length_ang": 1.648, "bond_order": 0.76, "charge": -0.91, "hydrogen_bonds_accepted": 1}, {"atoms": "Si3–O5", "group": "OH", "length_ang": 1.647, "bond_order": 0.77, "charge": -0.91, "hydrogen_bonds_accepted": 0}, {"atoms": "Si3–H14", "group": "H", "length_ang": 1.476, "bond_order": 0.9, "charge": -0.19}, {"atoms": "Si3–H15", "group": "H", "length_ang": 1.482, "bond_order": 0.87, "charge": -0.22}], "imaginary_modes_counted_as_real_per_cm": ["18i"]}], "barrier": {"at_25_C_kJ_per_mol": {"ωB97M-V": 176.7, "PBE0-D3(BJ)": 166.1, "r²SCAN-D4": 162.3, "LC-ωPBE-D3(BJ)": 188.8, "CCSD(T)": 185.0, "ωB97M-V in C-PCM": 183.7}, "range_over_the_methods_kJ_per_mol": 26.5, "that_range_as_percent_of_ωB97M-V's_barrier": 15, "by_ωB97M-V_it_runs": "from the separate reactants to saddle 1", "its_parts_by_ωB97M-V_kJ_per_mol": {"energy_in_a_vacuum": 142.2, "the_continuum": -24.7, "zero_point_energy": 9.3, "thermal_enthalpy": -6.7, "minus_T_times_entropy": 56.7}, "the_same_rise_by_the_structures'_B3LYP-D4_kJ_per_mol": 187.6}, "rates": [{"celsius": 25, "barrier_by_ωB97M-V_kJ_per_mol": 176.7, "log10_of_the_rate_per_second_in_pure_water": {"ωB97M-V": -18.2, "PBE0-D3(BJ)": -16.3, "r²SCAN-D4": -15.6, "LC-ωPBE-D3(BJ)": -20.3, "CCSD(T)": -19.6, "ωB97M-V in C-PCM": -19.4}}, {"celsius": 80, "barrier_by_ωB97M-V_kJ_per_mol": 187.3, "log10_of_the_rate_per_second_in_pure_water": {"ωB97M-V": -14.8, "PBE0-D3(BJ)": -13.3, "r²SCAN-D4": -12.7, "LC-ωPBE-D3(BJ)": -16.6, "CCSD(T)": -16.1, "ωB97M-V in C-PCM": -15.9}}, {"celsius": 160, "barrier_by_ωB97M-V_kJ_per_mol": 203.0, "log10_of_the_rate_per_second_in_pure_water": {"ωB97M-V": -11.5, "PBE0-D3(BJ)": -10.2, "r²SCAN-D4": -9.8, "LC-ωPBE-D3(BJ)": -13.0, "CCSD(T)": -12.5, "ωB97M-V in C-PCM": -12.4}}], "another_path": {"mechanism": "associative: the centre takes a new group, and the bond breaks afterwards", "points": ["the reactants' complex", {"point": "saddle 2", "what": "Between the two ends of its descents, Si3–O6 forms, H17 moves from O8 to O5 and H24 moves from O6 to O8.", "unstable_mode_per_cm": "545i", "that_mode_mostly_changes": ["O8–H17", "O5–H17"], "free_energy_at_25_C_kJ_per_mol": {"ωB97M-V": 107.4, "PBE0-D3(BJ)": 97.7, "r²SCAN-D4": 90.1, "LC-ωPBE-D3(BJ)": 103.1, "CCSD(T)": 121.5, "ωB97M-V in C-PCM": 109.0}, "energy_without_thermal_terms_by_ωB97M-V_kJ_per_mol": 56.3, "note": "By ωB97M-V, with the thermal terms, it lies under a neighbouring minimum, and so is no barrier from that side.", "centre": "Si3", "centre's_charge": 0.83, "centre's_neighbours": [{"atoms": "Si3–Si2", "group": "SiH₂(B), which leaves", "length_ang": 2.368, "bond_order": 0.94, "charge": 0.26}, {"atoms": "Si3–O4", "group": "OH", "length_ang": 1.86, "bond_order": 0.47, "charge": -0.93, "hydrogen_bonds_accepted": 1, "angle_from_the_leaving_atom": 93}, {"atoms": "Si3–O6", "group": "OH", "length_ang": 1.926, "bond_order": 0.42, "charge": -0.89, "hydrogen_bonds_accepted": 1, "angle_from_the_leaving_atom": 92}, {"atoms": "Si3–H14", "group": "H", "length_ang": 1.498, "bond_order": 0.89, "charge": -0.21, "angle_from_the_leaving_atom": 116}, {"atoms": "Si3–H15", "group": "H", "length_ang": 1.491, "bond_order": 0.88, "charge": -0.21, "angle_from_the_leaving_atom": 130}], "other_changing_bonds": [{"atoms": "O5–H17", "length_ang": 1.158, "bond_order": 0.47}, {"atoms": "O6–H24", "length_ang": 1.453, "bond_order": 0.24}, {"atoms": "O8–H17", "length_ang": 1.272, "bond_order": 0.37}, {"atoms": "O8–H24", "length_ang": 1.059, "bond_order": 0.6}]}, {"point": "intermediate 1", "what": "an adduct", "molecules": "BSi₂H₉O₂²⁻ + H₃O⁺ + 2 H₂O", "free_energy_at_25_C_kJ_per_mol": {"ωB97M-V": 112.6, "PBE0-D3(BJ)": 104.3, "r²SCAN-D4": 97.6, "LC-ωPBE-D3(BJ)": 109.6, "CCSD(T)": 125.2, "ωB97M-V in C-PCM": 115.4}, "energy_without_thermal_terms_by_ωB97M-V_kJ_per_mol": 54.2, "centre": "Si3", "centre's_charge": 0.84, "centre's_neighbours": [{"atoms": "Si3–Si2", "group": "SiH₂(B), which leaves", "length_ang": 2.37, "bond_order": 0.94, "charge": 0.25}, {"atoms": "Si3–O4", "group": "OH", "length_ang": 1.887, "bond_order": 0.45, "charge": -0.92, "hydrogen_bonds_accepted": 1, "angle_from_the_leaving_atom": 92}, {"atoms": "Si3–O6", "group": "OH", "length_ang": 1.884, "bond_order": 0.46, "charge": -0.92, "hydrogen_bonds_accepted": 1, "angle_from_the_leaving_atom": 93}, {"atoms": "Si3–H14", "group": "H", "length_ang": 1.499, "bond_order": 0.89, "charge": -0.21, "angle_from_the_leaving_atom": 116}, {"atoms": "Si3–H15", "group": "H", "length_ang": 1.493, "bond_order": 0.88, "charge": -0.22, "angle_from_the_leaving_atom": 130}]}, {"point": "saddle 3", "what": "Between the two ends of its descents, Si3–Si2 breaks, H18 moves from O5 to O7, H21 moves from O4 to Si2 and H23 moves from O7 to O4.", "unstable_mode_per_cm": "228i", "that_mode_mostly_changes": ["Si2–Si3", "Si2–H21"], "free_energy_at_25_C_kJ_per_mol": {"ωB97M-V": 178.9, "PBE0-D3(BJ)": 167.9, "r²SCAN-D4": 163.3, "LC-ωPBE-D3(BJ)": 189.8, "CCSD(T)": 187.3, "ωB97M-V in C-PCM": 185.1}, "energy_without_thermal_terms_by_ωB97M-V_kJ_per_mol": 119.1, "centre": "Si3", "centre's_charge": 1.22, "centre's_neighbours": [{"atoms": "Si3–Si2", "group": "SiH₂(B), which leaves", "length_ang": 3.045, "bond_order": 0.33, "charge": -0.22}, {"atoms": "Si3–O4", "group": "OH", "length_ang": 1.69, "bond_order": 0.68, "charge": -0.9, "hydrogen_bonds_accepted": 1, "angle_from_the_leaving_atom": 81}, {"atoms": "Si3–O6", "group": "OH", "length_ang": 1.679, "bond_order": 0.71, "charge": -0.87, "hydrogen_bonds_accepted": 1, "angle_from_the_leaving_atom": 79}, {"atoms": "Si3–H14", "group": "H", "length_ang": 1.481, "bond_order": 0.86, "charge": -0.2, "angle_from_the_leaving_atom": 84}, {"atoms": "Si3–H15", "group": "H", "length_ang": 1.499, "bond_order": 0.82, "charge": -0.24, "angle_from_the_leaving_atom": 173}], "other_changing_bonds": [{"atoms": "Si2–H21", "length_ang": 2.498, "bond_order": 0.09}, {"atoms": "O5–H18", "length_ang": 1.041, "bond_order": 0.62}, {"atoms": "O7–H18", "length_ang": 1.495, "bond_order": 0.21}]}, "the products' complex"], "barrier_at_25_C_kJ_per_mol": {"ωB97M-V": 178.9, "PBE0-D3(BJ)": 167.9, "r²SCAN-D4": 163.3, "LC-ωPBE-D3(BJ)": 189.8, "CCSD(T)": 187.3, "ωB97M-V in C-PCM": 185.1}}, "net_reaction": {"about": "That bond's reaction with the neutral reagent, between separate molecules in the continuum with no explicit water, each at 1 mol/L but for water, which is pure. Against eight measured equilibria, ωB97M-V's net reactions are 28 kJ/mol (109%) too favourable for the four in which HF replaces a borate's OH, and 6 (47%) off on average for the rest.", "smiles": "O + [BH3-][SiH2][SiH2]O >> O[SiH2]O + [BH3-][SiH3]", "free_energy_at_25_C_kJ_per_mol": {"ωB97M-V": -113.9, "PBE0-D3(BJ)": -93.5, "r²SCAN-D4": -106.9, "LC-ωPBE-D3(BJ)": -100.8, "CCSD(T)": -109.3, "ωB97M-V in C-PCM": -118.2}, "energy_without_thermal_terms_by_ωB97M-V_kJ_per_mol": -98.1}, "other_saddles_or_held_points": {"about": "These are the structures' own B3LYP-D4 energies, with no thermal terms, above the reactants' complex. None is on the paths above.", "list": [{"between": ["the reactants' complex", "an adduct"], "is_a_saddle": true, "energy_kJ_per_mol": 119.2, "changing_bonds_ang": ["Si–O 1.94", "Si–O 2.07", "O–H 1.05", "O–H 1.48", "O–H 1.08", "O–H 1.41"]}, {"between": ["an adduct", "a side reaction's product"], "is_a_saddle": true, "energy_kJ_per_mol": 119.3, "changing_bonds_ang": ["Si–O 2.02", "Si–O 1.97", "O–H 1.39", "O–H 1.05", "O–H 1.46", "O–H 1.09"]}, {"between": ["the reactants' complex", "a side reaction's product"], "is_a_saddle": true, "energy_kJ_per_mol": 119.6, "changing_bonds_ang": ["Si–O 2.03", "Si–O 1.96", "O–H 1.04", "O–H 1.53", "O–H 1.37", "O–H 1.06", "O–H 1.46", "O–H 1.10"]}]}, "starts_in_the_search": 7843, "series": ["SiH₂(OH) bound to a substituted Si, in which what changes is the group that leaves", "SiH₂(OH)–SiH₂BH₃⁻ with each etchant"], "structures_ang": {"the separate cluster": ["B 1.819 0.455 -0.061", "Si -0.033 0.964 0.572", "Si -1.610 -0.534 -0.311", "O -1.011 -2.109 -0.207", "H 2.673 1.171 0.474", "H 1.856 0.582 -1.291", "H 2.007 -0.731 0.244", "H -0.547 2.323 0.180", "H -0.265 0.930 2.059", "H -1.901 -0.240 -1.750", "H -2.943 -0.623 0.352", "H -0.045 -2.188 -0.261"], "the reactants' complex": ["B -1.801 -0.103 1.657", "Si -2.371 0.771 -0.080", "Si -1.516 -0.245 -2.023", "O 0.104 -0.671 -1.853", "O 1.711 1.523 -1.585", "O 1.608 1.488 1.167", "O 0.530 -2.088 0.403", "O 2.800 -0.961 1.514", "H -0.626 0.191 1.896", "H -2.519 0.291 2.580", "H -1.898 -1.331 1.544", "H -2.011 2.225 -0.218", "H -3.853 0.767 -0.346", "H -1.532 0.604 -3.249", "H -2.292 -1.478 -2.365", "H 2.472 -0.032 1.409", "H 1.189 0.699 -1.753", "H 2.605 1.327 -1.902", "H 0.709 1.167 1.368", "H 1.637 1.555 0.181", "H 0.311 -1.209 -1.038", "H -0.188 -1.723 0.958", "H 1.362 -1.742 0.809", "H 3.571 -1.024 0.930"], "saddle 1": ["B 2.250 -1.028 0.282", "Si 0.687 -2.130 1.091", "Si -1.724 -1.336 -0.628", "O -2.243 -0.709 0.847", "O -0.469 2.076 -1.085", "O -0.498 -0.501 -1.435", "O -2.109 2.049 0.886", "O 1.898 2.276 -0.168", "H 2.316 0.021 0.953", "H 2.024 -0.714 -0.904", "H 3.370 -1.564 0.305", "H 0.896 -3.599 0.698", "H 1.037 -2.284 2.576", "H -1.713 -2.797 -0.858", "H -2.876 -0.855 -1.454", "H 2.110 1.352 0.121", "H -0.513 1.088 -1.327", "H -1.126 2.177 -0.298", "H -2.979 2.433 0.693", "H 0.418 -0.687 -1.110", "H -1.531 -1.029 1.462", "H 0.490 2.213 -0.720", "H -2.255 1.071 0.943", "H 2.540 2.475 -0.869"], "the products' complex": ["B 0.776 2.134 0.804", "Si 0.849 0.602 2.110", "Si -2.050 0.778 -1.712", "O -1.185 -0.623 -1.780", "O -2.197 1.392 -0.190", "O 1.473 -0.483 -1.699", "O 1.649 -2.636 0.003", "O -1.111 -2.551 0.222", "H 1.722 2.898 1.014", "H 0.813 1.736 -0.365", "H -0.281 2.756 0.987", "H 2.035 -0.316 1.986", "H 0.899 1.022 3.553", "H -3.425 0.444 -2.129", "H -1.412 1.778 -2.602", "H -0.184 -0.564 -1.815", "H -0.316 -0.348 2.078", "H 0.671 -2.675 0.146", "H -1.253 -2.063 1.049", "H 1.637 -1.243 -1.083", "H 2.007 -2.297 0.838", "H 1.532 0.311 -1.137", "H -1.405 1.822 0.205", "H -1.242 -1.874 -0.483"], "saddle 2": ["B 1.948 -0.516 1.381", "Si 1.110 -1.643 -0.085", "Si -0.868 -0.932 -1.177", "O -1.977 -1.563 0.175", "O 0.102 1.946 1.045", "O 0.134 0.092 -2.465", "O -1.949 0.520 1.819", "O 0.440 2.310 -1.331", "H 1.121 -0.335 2.282", "H 2.304 0.574 0.912", "H 2.943 -1.088 1.839", "H 2.078 -1.942 -1.208", "H 0.766 -3.033 0.404", "H -1.401 -1.852 -2.232", "H -1.641 0.337 -1.050", "H -0.221 2.914 -1.704", "H 0.203 2.131 -0.094", "H -0.744 1.437 1.293", "H -2.001 -0.306 1.244", "H 0.969 -0.320 -2.734", "H -1.698 -2.410 0.554", "H 0.846 1.328 1.266", "H -2.806 0.960 1.717", "H 0.342 1.392 -1.850"], "intermediate 1": ["B 1.896 -0.468 1.361", "Si 1.115 -1.595 -0.137", "Si -0.853 -0.904 -1.263", "O -1.962 -1.554 0.118", "O 0.009 1.938 1.069", "O 0.109 0.098 -2.535", "O -1.999 0.528 1.688", "O 0.330 2.418 -1.385", "H 1.060 -0.348 2.263", "H 2.204 0.650 0.920", "H 2.919 -0.996 1.809", "H 2.118 -1.858 -1.239", "H 0.797 -2.998 0.333", "H -1.401 -1.856 -2.282", "H -1.658 0.343 -1.111", "H -0.358 2.980 -1.773", "H 0.067 2.159 0.043", "H -0.846 1.375 1.299", "H -1.895 0.262 2.615", "H 0.945 -0.311 -2.804", "H -1.663 -2.392 0.502", "H 0.784 1.334 1.245", "H -1.999 -0.336 1.148", "H 0.279 1.530 -1.884"], "saddle 3": ["B 2.211 -0.556 0.711", "Si 1.085 -2.202 0.134", "Si -1.055 -1.000 -1.669", "O -1.975 -1.217 -0.268", "O 0.132 1.837 1.341", "O 0.143 0.175 -1.742", "O -2.188 0.835 1.506", "O 0.009 2.751 -1.030", "H 1.649 -0.077 1.721", "H 2.223 0.321 -0.173", "H 3.390 -0.772 1.029", "H 1.945 -3.036 -0.823", "H 1.132 -3.167 1.324", "H -0.792 -2.196 -2.501", "H -2.094 -0.258 -2.454", "H -0.849 3.173 -1.194", "H 0.112 2.267 0.397", "H -0.805 1.403 1.470", "H -2.403 0.442 2.366", "H 0.920 0.024 -1.157", "H -1.373 -1.780 0.282", "H 0.811 1.095 1.330", "H -2.188 0.082 0.858", "H -0.042 1.856 -1.459"]}, "run_times": ["search by a learned potential (OrbMol-v2) plus a model of solvation (24 atoms): 684 s on 32 vCPUs (AMD EPYC).", "convergence of saddles, with the descents to their ends, by B3LYP-D4 in C-PCM water, in PySCF, 10 runs (24 atoms): 65 to 619 s each on 8 vCPUs (AMD EPYC, Intel Xeon).", "relaxation of the lowest candidates by B3LYP-D4 in C-PCM water, in PySCF, 3 runs (24 atoms): 209 to 272 s each on 8 vCPUs (AMD EPYC).", "vibrations by B3LYP-D4 in C-PCM water, in PySCF, 6 runs (24 atoms): 362 to 610 s each on 16 vCPUs (AMD EPYC, Intel Xeon).", "search by a learned potential (OrbMol-v2) plus a model of solvation, 2 runs (12 atoms): 80 to 287 s each on 16 vCPUs (AMD EPYC).", "relaxation of the lowest candidates by B3LYP-D4 in C-PCM water, in PySCF, 5 runs (3 to 12 atoms): 17 to 133 s each on 4 vCPUs (AMD EPYC, Intel Xeon).", "vibrations by B3LYP-D4 in C-PCM water, in PySCF, 5 runs (3 to 12 atoms): 7 to 235 s each on 4 vCPUs (AMD EPYC, Intel Xeon).", "search by a learned potential (OrbMol-v2) plus a model of solvation, 3 runs (3 to 8 atoms): 10 to 135 s each on 4 vCPUs (AMD EPYC, Intel Xeon).", "def2-TZVPD single points in PySCF, in four functionals in SMD water, and in ωB97M-V also in C-PCM and a vacuum, 11 runs (3 to 24 atoms): 18 to 572 s each on 4 vCPUs (AMD EPYC, Intel Xeon)."]}